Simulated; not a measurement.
{"formula": "TiP3O9", "space_group": "Cc", "property": "electric field gradients and quadrupole couplings", "method": {"name": "r²SCAN+U (U = 1.4 eV on Ti)", "program": "dft", "known_error": "In our tests on 74 crystals, none a known magnet or with a U, 83 quadrupole couplings lay typically 10% from the measured ones, but small ones can be far off, and in four salts with nearly degenerate d orbitals Fe's Mössbauer splittings were mostly 1.6 to 3 times too large."}, "notes": ["The gradients are for atoms at rest. Vzz is the tensor's principal value of largest size. A coupling is the size of eQVzz/h, for the isotope's tabulated quadrupole moment Q (Stone, IAEA, INDC(NDS)-0833, 2021). A site's number counts its element's sites in the structure's order.", "The gradients are those of the magnetic state, whose order, uneven filling of the orbitals or slight distortion can give a site a gradient or an asymmetry that the structure's symmetry forbids. Where it makes a site's atoms differ, the largest is given. An NQR line leaves out the hyperfine field of that order, which would split it.", "The remaining notes are on the crystal's structure and ground state.", "r²SCAN+U can choose the wrong magnetic order, or give one to a crystal that really has none.", "A U can give moments to a compound with one d electron that really has none, as it does the metal SrVO₃, and VO₂, whose ions really pair."], "caution": "Some of these results are doubtful; see the notes after them.", "structure": {"cell": {"a": 13.373, "b": 19.452, "c": 9.581, "beta": 127.24}, "sites": [["Ti", "4a", 0, 0.0794, 0], ["Ti", "4a", 0.0022, 0.4113, 0.0009], ["Ti", "4a", 0.4799, 0.2551, 0.9629], ["P", "4a", 0.1298, 0.1974, 0.3011], ["P", "4a", 0.1307, 0.1368, 0.8105], ["P", "4a", 0.1486, 0.4723, 0.8403], ["P", "4a", 0.2232, 0.3571, 0.7055], ["P", "4a", 0.2536, 0.3112, 0.2551], ["P", "4a", 0.2638, 0.0224, 0.7731], ["P", "4a", 0.3416, 0.1361, 0.6464], ["P", "4a", 0.3492, 0.1975, 0.1489], ["P", "4a", 0.3612, 0.468, 0.6774], ["O", "4a", 0.0205, 0.219, 0.2947], ["O", "4a", 0.0349, 0.1062, 0.8243], ["O", "4a", 0.0536, 0.4626, 0.8734], ["O", "4a", 0.0856, 0.1696, 0.6413], ["O", "4a", 0.101, 0.165, 0.1395], ["O", "4a", 0.1254, 0.311, 0.5643], ["O", "4a", 0.1285, 0.4705, 0.2236], ["O", "4a", 0.133, 0.3337, 0.0888], ["O", "4a", 0.148, 0.0141, 0.1291], ["O", "4a", 0.1588, 0.4011, 0.7701], ["O", "4a", 0.2118, 0.1455, 0.4594], ["O", "4a", 0.2147, 0.1907, 0.9633], ["O", "4a", 0.2265, 0.2594, 0.3583], ["O", "4a", 0.2328, 0.08, 0.8589], ["O", "4a", 0.2562, 0.4101, 0.6121], ["O", "4a", 0.2836, 0.4767, 0.0248], ["O", "4a", 0.3208, 0.0615, 0.6903], ["O", "4a", 0.3322, 0.2688, 0.2119], ["O", "4a", 0.3395, 0.3254, 0.861], ["O", "4a", 0.3413, 0.3646, 0.3828], ["O", "4a", 0.3554, 0.1862, 0.7742], ["O", "4a", 0.3671, 0.0175, 0.4247], ["O", "4a", 0.37, 0.1416, 0.2698], ["O", "4a", 0.3949, 0.4971, 0.8446], ["O", "4a", 0.4456, 0.1337, 0.6301], ["O", "4a", 0.4479, 0.2091, 0.125], ["O", "4a", 0.4664, 0.4418, 0.6792]], "relaxed_in": "r²SCAN+U (U = 1.4 eV on Ti)", "starting_structure": "a measured one from the Crystallography Open Database"}, "values": {"sites": {"Ti1": {"Vzz_1e21_V_per_m2": 8.82, "asymmetry": 0.17, "Vzz_axis": "at 23° to its shortest bond (to O)", "isotope": "49Ti", "quadrupole_coupling_size_MHz": 52.7, "highest_NQR_line_MHz": 11.3}, "Ti2": {"Vzz_1e21_V_per_m2": 7.32, "asymmetry": 0.35, "Vzz_axis": "towards a neighbouring O", "isotope": "49Ti", "quadrupole_coupling_size_MHz": 43.7, "highest_NQR_line_MHz": 9.25}, "Ti3": {"Vzz_1e21_V_per_m2": 9.42, "asymmetry": 0.08, "Vzz_axis": "at 36° to its shortest bond (to O)", "isotope": "49Ti", "quadrupole_coupling_size_MHz": 56.3, "highest_NQR_line_MHz": 12.0}, "P1": {"Vzz_1e21_V_per_m2": -7.31, "asymmetry": 0.62}, "P2": {"Vzz_1e21_V_per_m2": -6.95, "asymmetry": 0.63}, "P3": {"Vzz_1e21_V_per_m2": -6.6, "asymmetry": 0.55}, "P4": {"Vzz_1e21_V_per_m2": -6.32, "asymmetry": 0.83}, "P5": {"Vzz_1e21_V_per_m2": -6.5, "asymmetry": 0.81}, "P6": {"Vzz_1e21_V_per_m2": -6.59, "asymmetry": 0.83}, "P7": {"Vzz_1e21_V_per_m2": -6.28, "asymmetry": 0.57}, "P8": {"Vzz_1e21_V_per_m2": -7.09, "asymmetry": 0.56}, "P9": {"Vzz_1e21_V_per_m2": -7.27, "asymmetry": 0.65}, "O1": {"Vzz_1e21_V_per_m2": 9.11, "asymmetry": 0.02, "isotope": "17O", "quadrupole_coupling_size_MHz": 5.64, "highest_NQR_line_MHz": 1.69}, "O2": {"Vzz_1e21_V_per_m2": 9.33, "asymmetry": 0.05, "isotope": "17O", "quadrupole_coupling_size_MHz": 5.78, "highest_NQR_line_MHz": 1.73}, "O3": {"Vzz_1e21_V_per_m2": 9.45, "asymmetry": 0.06, "isotope": "17O", "quadrupole_coupling_size_MHz": 5.85, "highest_NQR_line_MHz": 1.75}, "O4": {"Vzz_1e21_V_per_m2": 9.56, "asymmetry": 0.23, "isotope": "17O", "quadrupole_coupling_size_MHz": 5.92, "highest_NQR_line_MHz": 1.76}, "O5": {"Vzz_1e21_V_per_m2": 8.83, "asymmetry": 0.23, "isotope": "17O", "quadrupole_coupling_size_MHz": 5.47, "highest_NQR_line_MHz": 1.62}, "O6": {"Vzz_1e21_V_per_m2": 9.61, "asymmetry": 0.07, "isotope": "17O", "quadrupole_coupling_size_MHz": 5.95, "highest_NQR_line_MHz": 1.78}, "O7": {"Vzz_1e21_V_per_m2": 9.6, "asymmetry": 0.09, "isotope": "17O", "quadrupole_coupling_size_MHz": 5.94, "highest_NQR_line_MHz": 1.78}, "O8": {"Vzz_1e21_V_per_m2": 9.03, "asymmetry": 0.07, "isotope": "17O", "quadrupole_coupling_size_MHz": 5.59, "highest_NQR_line_MHz": 1.67}, "O9": {"Vzz_1e21_V_per_m2": 9.72, "asymmetry": 0.04, "isotope": "17O", "quadrupole_coupling_size_MHz": 6.02, "highest_NQR_line_MHz": 1.81}, "O10": {"Vzz_1e21_V_per_m2": 15.0, "asymmetry": 0.21, "isotope": "17O", "quadrupole_coupling_size_MHz": 9.28, "highest_NQR_line_MHz": 2.76}, "O11": {"Vzz_1e21_V_per_m2": 14.6, "asymmetry": 0.3, "isotope": "17O", "quadrupole_coupling_size_MHz": 9.04, "highest_NQR_line_MHz": 2.66}, "O12": {"Vzz_1e21_V_per_m2": 14.7, "asymmetry": 0.36, "isotope": "17O", "quadrupole_coupling_size_MHz": 9.09, "highest_NQR_line_MHz": 2.66}, "O13": {"Vzz_1e21_V_per_m2": 14.1, "asymmetry": 0.34, "isotope": "17O", "quadrupole_coupling_size_MHz": 8.72, "highest_NQR_line_MHz": 2.56}, "O14": {"Vzz_1e21_V_per_m2": 14.3, "asymmetry": 0.28, "isotope": "17O", "quadrupole_coupling_size_MHz": 8.88, "highest_NQR_line_MHz": 2.62}, "O15": {"Vzz_1e21_V_per_m2": 14.0, "asymmetry": 0.33, "isotope": "17O", "quadrupole_coupling_size_MHz": 8.67, "highest_NQR_line_MHz": 2.55}, "O16": {"Vzz_1e21_V_per_m2": 14.3, "asymmetry": 0.41, "isotope": "17O", "quadrupole_coupling_size_MHz": 8.88, "highest_NQR_line_MHz": 2.58}, "O17": {"Vzz_1e21_V_per_m2": 14.7, "asymmetry": 0.3, "isotope": "17O", "quadrupole_coupling_size_MHz": 9.1, "highest_NQR_line_MHz": 2.68}, "O18": {"Vzz_1e21_V_per_m2": 14.6, "asymmetry": 0.24, "isotope": "17O", "quadrupole_coupling_size_MHz": 9.01, "highest_NQR_line_MHz": 2.67}, "O19": {"Vzz_1e21_V_per_m2": 9.42, "asymmetry": 0.07, "isotope": "17O", "quadrupole_coupling_size_MHz": 5.83, "highest_NQR_line_MHz": 1.75}, "O20": {"Vzz_1e21_V_per_m2": 9.72, "asymmetry": 0.12, "isotope": "17O", "quadrupole_coupling_size_MHz": 6.02, "highest_NQR_line_MHz": 1.8}, "O21": {"Vzz_1e21_V_per_m2": 9.19, "asymmetry": 0.12, "isotope": "17O", "quadrupole_coupling_size_MHz": 5.69, "highest_NQR_line_MHz": 1.7}, "O22": {"Vzz_1e21_V_per_m2": 9.28, "asymmetry": 0.15, "isotope": "17O", "quadrupole_coupling_size_MHz": 5.74, "highest_NQR_line_MHz": 1.71}, "O23": {"Vzz_1e21_V_per_m2": 9.41, "asymmetry": 0.11, "isotope": "17O", "quadrupole_coupling_size_MHz": 5.82, "highest_NQR_line_MHz": 1.74}, "O24": {"Vzz_1e21_V_per_m2": 8.98, "asymmetry": 0.27, "isotope": "17O", "quadrupole_coupling_size_MHz": 5.56, "highest_NQR_line_MHz": 1.64}, "O25": {"Vzz_1e21_V_per_m2": 9.36, "asymmetry": 0.07, "isotope": "17O", "quadrupole_coupling_size_MHz": 5.8, "highest_NQR_line_MHz": 1.74}, "O26": {"Vzz_1e21_V_per_m2": 9.21, "asymmetry": 0.05, "isotope": "17O", "quadrupole_coupling_size_MHz": 5.7, "highest_NQR_line_MHz": 1.71}, "O27": {"Vzz_1e21_V_per_m2": 9.12, "asymmetry": 0.06, "isotope": "17O", "quadrupole_coupling_size_MHz": 5.65, "highest_NQR_line_MHz": 1.69}}}, "ground_state": {"method": "r²SCAN+U", "program": "dft", "energy_above_hull_meV_per_atom": 0, "magnetic_order": "ferromagnetic", "kind_of_order_is_decided_in_this_method": false}, "notes_on_the_results": {"notes": ["Where the asymmetry is near 1, Vzz's sign and axis say little.", "The remaining notes are on the crystal's structure and ground state.", "The magnetic order is undecided, since the lowest states are too close to rank with confidence.", "The gap depends on the order: in r²SCAN+U and on the same k-points, another state, with opposed spins and no net moment, has a gap that is 0.05 eV wider.", "The electrons with a U may settle in several states, and this is the lowest that a search found in this cell."]}, "run_times": {"this_property": ["r²SCAN+U single point with electric field gradients (78 atoms, 40 k-points, spin-polarised): 6.6 min on 16 vCPUs (AMD EPYC)."]}}